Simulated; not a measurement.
{"film": "amorphous Ga–Zn oxide (Ga:Zn = 1:1)", "defect": "one H in an oxygen vacancy", "method": "Plane-wave PAW DFT in VASP 6.6.1, with the potentials In_d, Ga_d_GW, Zn, O and H, at 450 eV, in a periodic amorphous cell of about 72 metal atoms, made self-consistent at the one k-point (¼, ¼, ¼). Each run begins with a rough one in PBEsol, which in a charged cell gives a BRMIX warning, as it starts from neutral atoms. Every run is a single point at a structure that r²SCAN relaxed in our DFT code, in a cell that a learned potential had quenched. A defect's structure is a minimum from a search about one site. It needn't be the lowest there, nor its charge the stable one. The cell has one defect for about 100 O, and a uniform background cancels any charge. Its O are matched to the perfect film's by the least movement, which also names any vacant site, and a distance from the defect is from the nearest of that site and its H. r²SCAN and LAK are meta-GGAs, and HSE06 is a screened hybrid. A shift is a core electron's binding energy, as XPS sees it, less its element's mean in the perfect cell. An initial-state shift has no hole, and is that of the depth of r²SCAN's 1s level, for the metals too. A shift with the hole comes from the cost in total energy of taking an electron from one atom's O 1s, In 3d, Ga 2p or Zn 2p shell and out of the cell, while the valence electrons relax, without spin, and the atoms and the other core electrons are held. That cost less the 1s level's depth is set against its mean over eight O, or two atoms of that metal, drawn at random from the perfect cell, and the difference is added to the initial-state shift. A defect's cell is aligned with the perfect one on the levels of the half of the atoms that lie furthest from the defect. The atoms described are any hydroxyl's O, the nearest metal to any H on metal and, where electrons are trapped, the nearby metal or pair of metals whose spheres gain most s electrons in r²SCAN. Beside an H, those must also match the metals that hold the electrons in our DFT code. If that leaves no O or no metal, the most changed one is added, which is that within 4 Å whose 1s level the defect moves most, up or down. In, Ga and Zn count as bonded to O within 2.65, 2.35 and 2.5 Å, and to H within 2.45, 2.2 and 2.25, and H to O within 1.3.", "film's_making": "The film is modelled by 8 cubic, periodic and stoichiometric cells of 162 atoms, with no surface and no hydrogen of their own. A learned potential cooled each from a melt, at 10 K/ps from 1,900 to 700 K, at no pressure. r²SCAN relaxed the cells to zero pressure, though a cube keeps a shear stress of about 1 GPa, and aged them: it put a vacancy (neutral, and +2) or a proton at each O, or a hydride beside each metal atom, relaxed, undid that and relaxed again, and kept any form that was over 0.04 eV lower with no O–O or metal–metal bond. A wider search can still find lower ones. A sputtered or ALD film isn't made so, and its structure may differ.", "known_errors": "An initial-state shift can have the wrong sign beside a defect: in our first 450 or so defects, r²SCAN's hole added 0.4 to 1.0 eV at a hydroxyl, and took 0.3 to 1.0 eV from a metal with trapped electrons, 0.2 ± 0.1 from a hydride's metal and 0.1 ± 0.2 from an O beside a vacancy. Beside a charged defect that was alone, with no free carriers, the shifts would be roughly 0.2 eV higher for each positive charge and lower for each negative one, which can be 100% of them, and that isn't added. The few drawn atoms leave the zero of the shifts with a hole unsure by about 0.04 eV, or 8% of a shift of 0.5 eV. In five defects' cells, a cutoff of 600 eV or four k-points moved r²SCAN's shifts by at most 0.01 eV, or 2% of their mean size. Between gases, such shifts were within about 5% of those of PySCF with all electrons, though each metal had only two or three gases. No larger cell was tried, and no second code has repeated a film.", "lab_check": "Against hydroxyls' measured O 1s shifts in eight crystalline hydroxides and oxyhydroxides, r²SCAN's were 14% (0.16 eV) off on average, mostly too small, which passes our bar of 25%. LAK's and HSE06's were 12% off. In amorphous InGaZnO₄, ZnGa₂O₄ and ZnAl₂O₄, seven separations of O 1s from a metal's line, less the same in that metal's own oxide, were 92% (0.23 eV) off in r²SCAN, which misses that bar, though the sources themselves scatter by 0.1 to 0.3 eV. The shifts of metal–metal bonds in GaSe and InSe had the right sign and were 33% too small, but are too few for a test. No shift at a vacancy or a hydride was checked.", "series": "XPS shifts: single H atoms in oxygen vacancies in amorphous Ga–Zn oxide (Ga:Zn = 1:1)", "cell": {"name": "cell 6, site 135", "atoms_with_no_defect": "Ga36 Zn36 O90", "side_Å": 12.66, "film's_density_g/cm³": 5.17}, "charge": "+1", "hydrogen_is": "H on metal", "metals_about_the_vacant_site_in_the_perfect_film": "GaZn3", "atoms_within_4_Å_of_the_defect_or_described_below,_by_their_numbers_in_this_cell,_xyz_in_Å": "the vacant site: 0.30 0.05 -0.08; H 161: 0.00 0.00 0.00; Zn 46: -1.10 1.07 -0.78; Zn 38: 0.45 -1.64 0.66; Ga 24: 0.81 1.04 1.62; Zn 68: 1.38 -0.22 -2.24; O 116: 0.25 -0.64 2.36; O 118: 1.64 2.19 0.38; O 144: -0.41 0.44 -2.58; O 113: -0.56 2.13 2.17; O 72: 2.38 -2.14 0.76; O 83: -3.01 -1.19 0.30; O 91: -0.65 2.86 -1.47; O 97: -0.44 -3.28 0.32; O 127: -2.84 1.79 -0.29; O 95: 1.88 -2.15 -2.08; O 134: 3.04 0.60 -2.08; O 148: 2.46 0.94 2.51; O 122: -1.56 -2.27 -2.28; Zn 52: 0.88 3.67 -0.65; Zn 43: -2.38 2.46 1.49; Ga 11: -0.35 2.23 -3.16; Ga 29: -3.15 -1.84 -1.50; Ga 0: 3.39 2.23 1.04; Zn 63: -1.09 -1.05 -3.68; Zn 69: 3.65 -0.84 1.88", "atoms": [{"line": "O 1s of atom 116", "is": "the most changed O within 4 Å", "neighbours_(and_how_many_O_each_metal_has)": "Ga at 1.84 Å (4 O), Ga at 1.92 Å (4 O), Zn at 1.98 Å (3 O)", "from_the_defect_Å": 2.45, "in_the_perfect_film": "Ga at 1.80 Å (4 O), Zn at 1.98 Å (4 O), Ga at 2.02 Å (5 O)", "moved_from_there_Å": 0.11, "initial-state_shift_in_r²SCAN_eV": 0.15, "of_which_the_change_from_the_perfect_film_eV": 0.67, "shift_with_the_hole_eV": {"r²SCAN": 0.04, "LAK": 0.05, "HSE06": 0.07}}, {"line": "Zn 2p of atom 46", "is": "the nearest metal to an H on metal", "neighbours": "O at 1.94, 1.97 and 2.03 Å; H at 1.72 Å; nearest metal Ga at 2.76 Å", "from_the_defect_Å": 1.72, "in_the_perfect_film": "O at 1.93, 1.95, 2.01 and 2.03 Å; nearest metal Ga at 2.74 Å", "moved_from_there_Å": 0.1, "initial-state_shift_in_r²SCAN_eV": 1.08, "of_which_the_change_from_the_perfect_film_eV": 0.78, "shift_with_the_hole_eV": {"r²SCAN": 0.68, "LAK": 0.65, "HSE06": 0.68}}], "other_atoms_within_4_Å": {"columns": "the atom (and its neighbours), its distance from the defect in Å, its initial-state shift in r²SCAN, and the change in that from the perfect film, in eV", "rows": ["Zn 38 (3 O and 1 H, was 4 O) 1.83 0.92 0.94", "Ga 24 (4 O and 1 H, was 5 O) 2.02 0.38 0.67", "Zn 68 (4 O) 2.43 0.93 0.80", "O 118 (Ga2Zn) 2.57 -0.26 0.48", "O 144 (GaZn3) 2.63 0.66 0.57", "O 113 (Ga2Zn) 3.09 0.20 0.23", "O 72 (GaZn3) 3.13 0.28 0.22", "O 83 (Ga2Zn) 3.25 0.14 -0.04", "O 91 (GaZn2) 3.28 -0.53 0.17", "O 97 (GaZn2) 3.33 0.01 0.07", "O 127 (Zn4) 3.37 0.46 0.02", "O 95 (Ga2Zn) 3.37 0.57 0.23", "O 134 (GaZn2) 3.44 -0.30 0.19", "O 148 (Ga3Zn) 3.49 -0.04 0.11", "O 122 (GaZn2) 3.57 -0.06 0.03", "Zn 52 (4 O) 3.71 -0.22 0.19", "Zn 43 (4 O) 3.73 -0.17 0.05", "Ga 11 (4 O) 3.83 -0.06 0.22", "Ga 29 (4 O) 3.94 -0.06 -0.03", "Ga 0 (5 O) 3.95 -0.19 0.15", "Zn 63 (4 O) 3.98 0.29 0.28", "Zn 69 (5 O) 3.98 -0.14 0.09"]}, "initial-state_shifts_in_r²SCAN_of_the_cell's_89_O": {"mean_change_from_the_perfect_film_of_the_13_within_4_Å_eV": 0.23, "greatest_eV": {"here": 1.05, "at_the_same_sites_in_the_perfect_film": 1.06}, "number_over_+0.8_eV": {"here": 2, "at_the_same_sites_in_the_perfect_film": 1}}, "rough_addition_to_the_shifts_beside_the_defect_if_it_were_alone,_with_no_background_or_free_carriers,_as_a_point_charge_in_the_film's_calculated_static_permittivity_eV": 0.24, "mean_seconds_for_one_hole_on_16_vCPUs,_with_the_last_two_starting_from_r²SCAN's_orbitals": {"the start in PBEsol": 204, "r²SCAN": 256, "LAK": 274, "HSE06": 2016}, "run_times": ["r²SCAN ground state, with core levels and field gradients, in VASP, 2 runs (162 atoms): 529 to 658 s each on 16 vCPUs (AMD EPYC).", "single points with a core hole in r²SCAN, then LAK, then HSE06, in VASP, 2 runs (162 atoms): 2,066 to 3,437 s each on 16 vCPUs (AMD EPYC, Intel Xeon).", "LAK ground state, with core levels and field gradients, in VASP (162 atoms): 809 s on 16 vCPUs (AMD EPYC).", "HSE06 ground state, with core levels and field gradients, in VASP (162 atoms): 3,267 s on 16 vCPUs (Intel Xeon)."]}